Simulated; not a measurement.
{"formula": "Mn2IrGa", "space_group": "P4/mmm", "property": "magnetic ground state among collinear orders", "method": {"name": "r²SCAN", "program": "dft", "known_error": "On metals of V to Ni other than oxides and halides in our tests, it told rightly whether a magnet has a net moment or is an antiferromagnet in 82 of 96, made strong magnets' net moments 14% too large on average, and gave moments to 13 of 22 that have no magnetic order. Its competing phases and elements may have used any of our builds. Put on one zero, their energies agreed within 0.13 meV per atom in nine of ten, but about one magnetic run in fifty ended in another state."}, "notes": ["The moments are spins alone, and a site's is that within a sphere whose radius is about 0.4 of its atom's shortest bond.", "The values with spin–orbit coupling rest on a further run, with no atom moved and the spins started along c. All the others leave it out.", "Plain r²SCAN's moments in the antiferromagnetic metals that we tested were about right where the measured ones are large, but 1 to 2 μB too high where those are about 2 μB or less. Plain r²SCAN also gives moments, small or large, to many metals that have no magnetic order.", "r²SCAN's large moments on Mn made several metals' volumes over 5% too large in our tests."], "caution": "Some of these results are doubtful; see the notes after them.", "structure": {"cell": {"a": 3.759, "c": 3.963}, "sites": [["Mn", "2e", 0, 0.5, 0.5], ["Ir", "1a", 0, 0, 0], ["Ga", "1c", 0.5, 0.5, 0]], "relaxed_in": "r²SCAN", "starting_structure": "a calculated one from the Alexandria database"}, "values": {"magnetic_order": "antiferromagnetic", "kind_of_order_is_decided_in_this_method": true, "net_moment_μB_per_formula_unit": 0.0, "site_moments_μB": {"Mn": [3.67, -3.67]}, "with_spin_orbit": {"sizes_of_spin_moments_μB": {"Mn": 3.65}}, "without_it_on_the_same_k_points": {"sizes_of_spin_moments_μB": {"Mn": 3.67}}, "list_of_orders": [{"order": "the ground state's order (spins opposed in all of the Mn–Mn pairs at 2.66 Å and all at 3.96 Å)", "energy_meV_per_magnetic_atom": -146}, {"order": "spins opposed in none of the Mn–Mn pairs at 2.66 Å and all at 3.96 Å", "energy_meV_per_magnetic_atom": -104}, {"order": "spins opposed in all of the Mn–Mn pairs at 2.66 Å and none at 3.96 Å", "energy_meV_per_magnetic_atom": -76}, {"order": "parallel spins", "energy_meV_per_magnetic_atom": 0}]}, "ground_state": {"method": "r²SCAN", "program": "dft", "energy_above_hull_meV_per_atom": 0}, "notes_on_the_results": {"notes": ["By their coarse meshes of k-points, the list's energies can be several meV off.", "Spins are opposed in all of the Mn–Mn pairs at 2.66 Å and in none at 3.76 Å.", "This is the lowest state found from 16 collinear starts. The list's distances and energies, per Mn, are from rougher runs with fewer k-points, on one structure close to the final one. With the two compared states relaxed and with the full k-points, this state lies 116 meV per Mn below parallel spins. The list leaves out further states, from +0.2 up."]}}